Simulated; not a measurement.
{"step": "H2O2* → 2 OH*", "face": "Cu(111)", "about": "Part of a network of reactions for the thermal atomic layer deposition of Cu on itself. The slab was cut from the crystal at rev-vdW-DF2's lattice (a = 3.608 Å), and is 6.2 Å thick, with its lowest 50% of atoms held. In rev-vdW-DF2's tests of this slab with Cl, CO and an adatom, a finer k-mesh than the energies' moved an energy of adsorption by up to 0.02 eV (1.4%), a wider cell (where the site was the same) by 0.03 eV (2.2%), and more held layers by 0.04 eV (3.0%), where the percentages are of those energies' mean size.", "method": "Plane-wave PAW DFT in our DFT code. rev-vdW-DF2 made the structures and vibrations, from starts that learned potentials proposed, and r²SCAN+rVV10, optB88-vdW and RPBE are single points on those structures. optB88-vdW is close kin to rev-vdW-DF2, so their agreement shows little, and RPBE has no dispersion, so it binds large fragments too weakly. A star marks what is adsorbed. Each fragment is alone in its cell on a clean face, where a film that grows is crowded and rough. Energies are electronic, with no zero-point energy unless they say so. The slab is Cu64, with its lowest 32 atoms held, in a cell of 0.90 nm² by 22.5 Å, with a dipole correction. Its k-mesh is 2×2 shifted for structures and 4×4 shifted for energies, which are extrapolated from a Gaussian smearing of 0.2 eV. Each energy had a search for lower electronic states. rev-vdW-DF2's also tested for a magnet, and the other methods have spin only where it found one. Wavenumbers are with the slab held still, so by the reduced mass the stretch of a bond to one of its atoms is too low, by up to about half where that atom is much the lighter. Reactants and products are each at their lowest found, and apart, from runs that aren't among those timed here. Free molecules and solids were relaxed in rev-vdW-DF2 too, in cells and meshes of their own, and each method has one cutoff for them and the slab. Atoms count as bonded within 1.22 times the sum of their covalent radii plus 0.1 Å, and hollows of different stacking aren't told apart.", "search": "The learned potential PET-MAD began 18 scans and 40 guesses with the bonds half made, and refined the lowest, which it also tried at 24 other places. Another learned potential climbed from 32 copies of the lowest tops. DFT tried 3 of the lowest paths, and a lower one may exist. Moves between sites and conformers are taken to be faster than the step. One calculator jumped between all these structures, which is the likely cause of any warning on its trajectory's energy.", "known_errors": ["Against 15 barriers of small molecules on Ru, Rh, Ir and NiAl, derived from measurements (three are those of functionals that match molecular beams, one of them RPBE), the mean absolute error was 0.41 eV (46% of the mean size) in rev-vdW-DF2, 0.50 (55%) in r²SCAN+rVV10, 0.35 (39%) in optB88-vdW and 0.16 (18%) in RPBE. On average rev-vdW-DF2 put the 7 from the gas 0.56 eV (77%) too low, the 5 splittings on the surface 0.29 eV (31%) too low and the 3 recombinations 0.28 eV (22%) too high. In rev-vdW-DF2, 29 differences between them of over 0.2 eV (0.87 on average) were 58% off, and 86% had the right sign. So rev-vdW-DF2 missed our pass mark (0.2 eV and 25%, with differences under 50% off and 85% right in sign). RPBE met it. Trends between faces are barely tested. No measured case had a halogen, a precursor or a large ligand, or was on Mo or a silicide.", "A random 162 steps were searched again on PET-MAD alone, about three times as hard and from another seed. In rev-vdW-DF2 its top was over 0.1 eV lower (about 14% of a typical barrier) in 24, and that much higher in 11. Only 10 of the lower ones were converged saddles that lead to the products, and those were at most 0.5 eV lower.", "As a test of the program alone, VASP made r²SCAN+rVV10 single points on the same structures for 1099 steps of smaller fragments without spin. Its barriers differed from our DFT code's by a mean 0.004 eV (0.6% of their mean size), and by at most 0.03."], "outcome": "The top is a saddle that was converged on DFT's forces, with a negative curvature along its mode. DFT relaxations from its two sides gave the structures before and after it. Those could stop at 0.05 eV/Å, so either may be a shelf and no true minimum.", "top_above_the_reactants_eV": {"rev-vdW-DF2": 0.08, "r²SCAN+rVV10": 0.05, "optB88-vdW": 0.07, "RPBE": 0.2, "range": "0.15 eV, of values near zero (0.03 eV without RPBE)"}, "top_above_the_free_molecule_eV": {"rev-vdW-DF2": -0.3, "r²SCAN+rVV10": -0.49, "optB88-vdW": -0.34, "RPBE": 0.27, "range": "0.76 eV, 217% of their mean size (0.19 eV without RPBE)", "signs": "differ, but only by RPBE's"}, "reaction_energy_eV": {"rev-vdW-DF2": -3.24, "r²SCAN+rVV10": -3.82, "optB88-vdW": -3.26, "RPBE": -2.69, "range": "1.13 eV, 35% of their mean size (0.58 eV without RPBE)", "signs": "agree"}, "rates": {"about": "By transition-state theory, at kT/h over the highest in free energy of the top and the two sides, with no tunnelling, diffusion or count of equivalent paths. Where two fragments meet, a constant is per site, and is to be multiplied by both coverages. The adsorbate's atoms vibrate harmonically on a rigid slab, with imaginary modes and those under 50 cm⁻¹ raised to that, which understates the entropy of what is loosely bound.", "°C": [200, 300, 400], "forward": {"rev-vdW-DF2_zero_point_change_to_the_top_eV": -0.03, "rev-vdW-DF2_prefactor_over_the_top_at_300_°C_per_s": "2.7e+12", "log10_rate_constant_per_s": {"rev-vdW-DF2": [11.9, 12.0, 12.1], "r²SCAN+rVV10": [12.1, 12.2, 12.3], "optB88-vdW": [11.9, 12.0, 12.1], "RPBE": [10.6, 10.9, 11.2], "range": [1.5, 1.3, 1.1], "range_without_RPBE": [0.2, 0.2, 0.2]}}, "backward": {"rev-vdW-DF2_zero_point_change_to_the_top_eV": 0.0, "rev-vdW-DF2_prefactor_over_the_top_at_300_°C_per_s": "1.7e+14", "log10_rate_constant_per_s": {"rev-vdW-DF2": [-21.2, -15.0, -10.6], "r²SCAN+rVV10": [-27.1, -19.8, -14.8], "optB88-vdW": [-21.3, -15.1, -10.7], "RPBE": [-16.6, -11.2, -7.4], "range": [10.5, 8.6, 7.4], "range_without_RPBE": [5.9, 4.8, 4.2]}}, "from_the_gas": {"about": "Of an ideal gas that is trapped at every collision, and then either leaves or takes this step, on 15 sites a nm².", "collisions_per_site_and_s_at_10_Pa": [14000.0, 13000.0, 12000.0], "log10_chance_per_collision": {"rev-vdW-DF2": [-0.1, -0.3, -0.4], "r²SCAN+rVV10": [0.0, 0.0, 0.0], "optB88-vdW": [-0.1, -0.2, -0.3], "RPBE": [-5.7, -5.0, -4.6], "range": [5.7, 5.0, 4.6], "range_without_RPBE": [0.1, 0.3, 0.4]}}}, "in_rev-vdW-DF2": {"apart": {"H2O2*": "O to 1 Cu", "OH*": "O to 3 Cu"}, "along_the_path": {"before": {"eV_against_the_top_on_the_structures_mesh": 0.0, "parting_O1–O3_Å": 1.5, "bonded": "no bond to the slab"}, "top": {"eV_against_the_top_on_the_structures_mesh": 0.0, "parting_O1–O3_Å": 1.53, "bonded": "no bond to the slab"}, "after": {"eV_against_the_top_on_the_structures_mesh": -3.18, "parting_O1–O3_Å": 3.8, "bonded": "O to 3 Cu (×2)"}}, "at_the_top": {"bonds_to_the_slab_Å": "none, and the nearest contact is 2.30 Å", "own_bonds_Å": {"O1–H2": 0.98, "O1–O3": 1.53, "O3–H4": 0.98}, "bader_charge_e": -0.07, "bader_charges_e": {"O1": -0.6, "H2": 0.56, "O3": -0.6, "H4": 0.56}, "work_function_eV": {"clean": 5.02, "with_it": 4.41}, "largest_move_of_a_slab_atom_Å": 0.07, "wavenumbers_cm-1": "138i 56 63 88 164 337 370 411 1128 1312 3528 3532", "structure_Å": "O1 0.00 0.00 2.28; H2 -0.74 -0.58 2.57; O3 -0.75 1.34 2.28; H4 -0.01 1.92 2.58"}}, "notes": ["No barrier was sought between the gas and its adsorbed state."], "run_times": ["a search for a fragment's poses with the learned potential PET-MAD (68 atoms): 229 s on 16 vCPUs (AMD EPYC).", "a search for a step's saddles with the learned potential PET-MAD (68 atoms): 1,234 s on 16 vCPUs (AMD EPYC).", "rev-vdW-DF2 search for a saddle and its ends in our DFT code, with the learned potential PET-MAD choosing the steps, 2 runs (68 atoms): 486 to 2,563 s each on 16 vCPUs (AMD EPYC).", "rev-vdW-DF2 relaxation of a slab in our DFT code (64 atoms): 33 s on 16 vCPUs (AMD EPYC).", "rev-vdW-DF2 single point on a slab in our DFT code, with a search for lower electronic states, 3 runs (64 to 68 atoms): 61 to 339 s each on 16 vCPUs (AMD EPYC, Intel Xeon).", "r²SCAN+rVV10 single point on a slab in our DFT code, with a search for lower electronic states, 2 runs (64 to 68 atoms): 156 to 241 s each on 16 vCPUs (AMD EPYC, Intel Xeon).", "optB88-vdW single point on a slab in our DFT code, with a search for lower electronic states, 2 runs (64 to 68 atoms): 51 to 64 s each on 16 vCPUs (AMD EPYC).", "RPBE single point on a slab in our DFT code, with a search for lower electronic states, 2 runs (64 to 68 atoms): 38 to 42 s each on 16 vCPUs (AMD EPYC).", "searches for saddles and their ends with a learned potential, and not DFT (68 atoms): 21 s on one shared H100.", "rev-vdW-DF2 force constants of an adsorbate by finite differences in our DFT code (68 atoms): 427 s on 16 vCPUs (AMD EPYC)."]}